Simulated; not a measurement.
{"subject": "A step of wet etching: the Si–O bond of Si(OH)₂F–OSi(OH)₃, attacked in water by H₃O⁺ (hydrolysis), with 2 further water molecules", "context": "The cluster is a free molecule that stands for one site of SiO₂, with no lattice to hold it. The etchant is met in acid baths. Clusters and etchants are crossed systematically, so this needn't be a workable etch, and one step's rate isn't a film's etch rate.", "cluster_smiles": "O[Si](O)(O)[O:2][Si:1](O)(O)F", "etchant_smiles": "[OH3+:3]", "numbered_atoms": "1 is the centre, 2 leaves it, and 3 or an atom like it attacks. Protons on N, O, S and halogens are free to move, so the names are of the starting forms.", "total_charge": 1, "method": {"search": "A learned potential (OrbMol-v2), with a correction for the solvent that we fitted to DFT, searched at random for the complexes, intermediates and saddles, with protons passing directly or by way of the other molecules. It kept only paths on which the named etchant breaks the named bond, though a water may bind the centre too, and which leave the cluster's other bonds whole. So an attack by another of the molecules, on another bond or on a capping group may be faster. Most of that search ran on a quicker network that we taught to copy the potential, which then refined the lowest. All structures are closed shells, so no path by way of radicals, or of the solid's own electrons and holes, was searched.", "structures_and_vibrations": "B3LYP-D4 in PySCF, in a C-PCM continuum of water with SMD's radii (but at least 2 Å for metals), then converged the lowest candidates, followed each saddle downhill to both its ends by relaxations in short steps, and gave the vibrations, by differences of its forces. Its basis is def2-SVP on H to F, and def2-TZVP on heavier atoms without the main groups' f functions, with diffuse functions on N, chalcogens and halogens. Every structure, vibration and energy here is from DFT or beyond. ", "energies": "Final energies are single points by PySCF, in the def2-TZVPD basis with density fitting, in SMD's continuum of water at 25 °C, with SMD18's radii for Br and I and at least 2 Å for each metal. Elements past Kr have def2's scalar-relativistic core potentials, and there is no other relativity, no spin–orbit coupling and no counterpoise correction. The second continuum is C-PCM, with 1.2 times the van der Waals radii (1.32 Å for H, and at least 2.4 Å for metals) and no surface tensions. The values in a vacuum are on the same structures. There most ions with two or more negative charges don't bind their last electrons, which only the basis holds in. CCSD(T) is a composite estimate of its basis limit in a vacuum, with ωB97M-V's solvation energy added: Hartree–Fock in quadruple zeta, MP2's correlation extrapolated from triple and quadruple zeta (both by PySCF), and Psi4's DLPNO-CCSD(T) less its local MP2 in triple zeta, with its normal cut-offs, but for a tight one on pairs and looser ones on triples. The bases are jun-cc-pV(n+d)Z for H, B to F and Al to Cl, cc-pwCVnZ for the d block, and aug-cc-pwCVnZ less its highest diffuse shell for the heavier p block, with core potentials from Cu on. The d block's outer cores and the heavier p block's d shells are correlated, and other cores are frozen. On 14 small reactions of ours, the local approximation was 0.014 eV (0.6% of their mean size) from canonical CCSD(T) on average, and at most 0.04 eV (3%), and bound every complex a little too weakly.", "charges_and_bond_orders": "Charges, Wiberg's bond orders (both in intrinsic atomic orbitals) and frontier levels are ωB97M-V's in SMD. Atoms are numbered by their lines in that point's own structure, and angles are in degrees.", "free_energies": "A free energy adds to each method's energy the zero-point and thermal terms of a rigid rotor and harmonic oscillator, with Grimme's free-rotor entropy for soft modes, at 1 mol/L. Each state is the lowest arrangement that was found for it, with no symmetry number or entropy of conformers, so values are for one bond. Changes of conformer and of hydrogen bonds, the moves of protons away from an intermediate's centre or within the reactants' and products' complexes, and a metal's uptake of water are all taken to be fast.", "barriers_and_rates": "The barrier is the largest rise in free energy along the path, from the separate reactants, their complex, or any intermediate that is reached before that rise's top. B3LYP-D4, with estimated thermal terms, judges which minima off the path are so reached. But where such a minimum seemed deep enough to raise the barrier, and its way in lay within about 30 kJ/mol of that top, ωB97M-V at 25 °C settles it for all methods. Every method's barrier is along the path that is lowest by ωB97M-V, which needn't be its own lowest. Rates are Eyring's, with no tunnelling or recrossing. The continuum is that of pure water at 25 °C at every temperature, which is a rough stand-in for a hot or concentrated bath, and its own entropy is counted in the energy. Bringing molecules together costs a gas's entropy here, so a barrier from the separate reactants probably grows too fast with temperature, by roughly 15 kJ/mol in 100 K, and these rates give no reliable activation energy."}, "known_errors": "These calculations missed their check against measurements, in every method. On 31 measured rates of molecules in water, ωB97M-V's barriers are 13 kJ/mol (17%) off on average, which is over a hundredfold in rate. It orders 49 of 53 clearly different pairs of molecules' rates rightly, but its differences are about as far off as the measured ones are large. Against 19 etch rates of Si, Ge and their compounds, each taken as one site's barrier, it's 27 kJ/mol (30%) off, and orders only 16 of 21 clear pairs rightly, so it doesn't predict selectivities. Its 22 activation energies are 30 kJ/mol (51%) too low on average. No molecule tested an oxidation, fluoride's attack on Si, or any bond of Si or Ge but Si–O, and nothing tested HfO₂, ZrO₂, a low-k film or any III–V compound but AlN. For Si–O bonds, ωB97M-V's barriers are 13 kJ/mol (19%) too high on average for four methylsiloxanes with H₃O⁺ and OH⁻, but 30 (30%) too low against six etch rates of silica. H₃O⁺ has to stay beside the bond, and one of its own few waters attacks, so its barrier is probably higher than in a bath. Water's own path also runs in such a bath, so a barrier above water's doesn't mean that this etchant slows the step. In our own tests, three new searches in place of the one, with an earlier and less thorough way of following them up, moved 102 barriers by 4 kJ/mol (6%) on average, 13 of them by over 10, and by at most 26. Converging and vibrating the structures again in a triple-zeta basis on every atom moved 21 smaller cases' barriers by 1.2 kJ/mol (1.4%) on average, and by at most 4. The forces leave out the grid's response. Adding it, on a finer grid, moved 34 structures' free energies by 0.3 kJ/mol on average (0.4% of a typical barrier), and by at most 3.", "separate_reactants": {"about": "The zero of every level is the cluster alone at 1 mol/L, and the etchant together with its waters at 1 mol/L, each in the continuum.", "cluster": {"centre": "Si6", "centre's_charge": 2.04, "centre's_neighbours": [{"atoms": "Si6–O5", "group": "O(Si), which leaves", "length_ang": 1.609, "bond_order": 0.73, "charge": -1.03, "hydrogen_bonds_accepted": 0}, {"atoms": "Si6–O7", "group": "OH", "length_ang": 1.621, "bond_order": 0.78, "charge": -0.91, "hydrogen_bonds_accepted": 0, "angle_from_the_leaving_atom": 114}, {"atoms": "Si6–O8", "group": "OH", "length_ang": 1.618, "bond_order": 0.78, "charge": -0.91, "hydrogen_bonds_accepted": 0, "angle_from_the_leaving_atom": 109}, {"atoms": "Si6–F9", "group": "F", "length_ang": 1.608, "bond_order": 0.63, "charge": -0.58, "hydrogen_bonds_accepted": 0, "angle_from_the_leaving_atom": 106}], "highest_filled_eV": -11.588, "lowest_empty_eV": 0.46, "imaginary_modes_counted_as_real_per_cm": ["20i"]}, "etchant_with_its_waters": {"molecules": "H₃O⁺ + 2 H₂O", "highest_filled_eV": -12.399}}, "mechanism": "associative: the centre takes a new group, and the bond breaks afterwards", "lowest_path_found": [{"point": "the reactants' complex", "molecules": "Si₂H₅O₆F + H₃O⁺ + 2 H₂O", "energy_without_thermal_terms_by_ωB97M-V_kJ_per_mol": -50.3, "centre": "Si6", "centre's_charge": 2.03, "centre's_neighbours": [{"atoms": "Si6–O5", "group": "O(Si), which leaves", "length_ang": 1.616, "bond_order": 0.72, "charge": -1.02, "hydrogen_bonds_accepted": 0}, {"atoms": "Si6–O7", "group": "OH", "length_ang": 1.607, "bond_order": 0.81, "charge": -0.93, "hydrogen_bonds_accepted": 0, "angle_from_the_leaving_atom": 114}, {"atoms": "Si6–O8", "group": "OH", "length_ang": 1.632, "bond_order": 0.74, "charge": -0.88, "hydrogen_bonds_accepted": 1, "angle_from_the_leaving_atom": 112}, {"atoms": "Si6–F9", "group": "F", "length_ang": 1.602, "bond_order": 0.64, "charge": -0.58, "hydrogen_bonds_accepted": 0, "angle_from_the_leaving_atom": 106}]}, {"point": "saddle 1", "what": "Between the two ends of its descents, Si6–O10 forms.", "unstable_mode_per_cm": "144i", "that_mode_mostly_changes": ["Si6–O10"], "free_energy_at_25_C_kJ_per_mol": {"ωB97M-V": 57.3, "PBE0-D3(BJ)": 57.6, "r²SCAN-D4": 55.0, "LC-ωPBE-D3(BJ)": 61.2, "ωB97M-V in C-PCM": 60.3}, "energy_without_thermal_terms_by_ωB97M-V_kJ_per_mol": -17.4, "centre": "Si6", "centre's_charge": 1.98, "centre's_neighbours": [{"atoms": "Si6–O5", "group": "O(Si), which leaves", "length_ang": 1.622, "bond_order": 0.7, "charge": -1.02, "hydrogen_bonds_accepted": 0}, {"atoms": "Si6–O7", "group": "OH", "length_ang": 1.631, "bond_order": 0.78, "charge": -0.9, "hydrogen_bonds_accepted": 0, "angle_from_the_leaving_atom": 119}, {"atoms": "Si6–O8", "group": "OH", "length_ang": 1.666, "bond_order": 0.68, "charge": -0.85, "hydrogen_bonds_accepted": 1, "angle_from_the_leaving_atom": 115}, {"atoms": "Si6–F9", "group": "F", "length_ang": 1.642, "bond_order": 0.57, "charge": -0.61, "hydrogen_bonds_accepted": 0, "angle_from_the_leaving_atom": 101}, {"atoms": "Si6–O10", "group": "OH₂", "length_ang": 2.242, "bond_order": 0.22, "charge": -0.73, "hydrogen_bonds_accepted": 0, "angle_from_the_leaving_atom": 82}]}, {"point": "intermediate 1", "what": "an adduct", "molecules": "Si₂H₇O₇F + H₃O⁺ + H₂O", "free_energy_at_25_C_kJ_per_mol": {"ωB97M-V": 52.1, "PBE0-D3(BJ)": 52.5, "r²SCAN-D4": 50.3, "LC-ωPBE-D3(BJ)": 54.6, "ωB97M-V in C-PCM": 56.6}, "energy_without_thermal_terms_by_ωB97M-V_kJ_per_mol": -25.5, "centre": "Si6", "centre's_charge": 1.95, "centre's_neighbours": [{"atoms": "Si6–O5", "group": "O(Si), which leaves", "length_ang": 1.647, "bond_order": 0.67, "charge": -1.02, "hydrogen_bonds_accepted": 0}, {"atoms": "Si6–O7", "group": "OH", "length_ang": 1.682, "bond_order": 0.67, "charge": -0.87, "hydrogen_bonds_accepted": 1, "angle_from_the_leaving_atom": 114}, {"atoms": "Si6–O8", "group": "OH₂", "length_ang": 1.935, "bond_order": 0.36, "charge": -0.69, "hydrogen_bonds_accepted": 0, "angle_from_the_leaving_atom": 85}, {"atoms": "Si6–F9", "group": "F", "length_ang": 1.685, "bond_order": 0.53, "charge": -0.63, "hydrogen_bonds_accepted": 0, "angle_from_the_leaving_atom": 95}, {"atoms": "Si6–O11", "group": "OH", "length_ang": 1.647, "bond_order": 0.76, "charge": -0.9, "hydrogen_bonds_accepted": 0, "angle_from_the_leaving_atom": 122}]}, {"point": "saddle 2", "what": "Between the two ends of its descents, H19 moves from O11 to O5.", "unstable_mode_per_cm": "306i", "that_mode_mostly_changes": ["O11–H19", "O5–H19"], "free_energy_at_25_C_kJ_per_mol": {"ωB97M-V": 83.0, "PBE0-D3(BJ)": 83.8, "r²SCAN-D4": 77.5, "LC-ωPBE-D3(BJ)": 83.1, "ωB97M-V in C-PCM": 88.2}, "energy_without_thermal_terms_by_ωB97M-V_kJ_per_mol": 15.7, "centre": "Si6", "centre's_charge": 1.96, "centre's_neighbours": [{"atoms": "Si6–O5", "group": "OH(Si), which leaves", "length_ang": 1.821, "bond_order": 0.44, "charge": -0.9, "hydrogen_bonds_accepted": 0}, {"atoms": "Si6–O7", "group": "OH", "length_ang": 1.651, "bond_order": 0.73, "charge": -0.89, "hydrogen_bonds_accepted": 0, "angle_from_the_leaving_atom": 88}, {"atoms": "Si6–O8", "group": "OH₂", "length_ang": 1.76, "bond_order": 0.51, "charge": -0.69, "hydrogen_bonds_accepted": 0, "angle_from_the_leaving_atom": 86}, {"atoms": "Si6–F9", "group": "F", "length_ang": 1.681, "bond_order": 0.54, "charge": -0.63, "hydrogen_bonds_accepted": 0, "angle_from_the_leaving_atom": 172}, {"atoms": "Si6–O12", "group": "OH", "length_ang": 1.646, "bond_order": 0.75, "charge": -0.91, "hydrogen_bonds_accepted": 0, "angle_from_the_leaving_atom": 89}], "other_changing_bonds": [{"atoms": "O5–H19", "length_ang": 1.15, "bond_order": 0.47}, {"atoms": "O11–H19", "length_ang": 1.279, "bond_order": 0.35}]}, {"point": "intermediate 2", "what": "an adduct", "molecules": "Si₂H₈O₇F⁺ + 2 H₂O", "free_energy_at_25_C_kJ_per_mol": {"ωB97M-V": 79.3, "PBE0-D3(BJ)": 80.9, "r²SCAN-D4": 76.2, "LC-ωPBE-D3(BJ)": 79.8, "ωB97M-V in C-PCM": 79.0}, "energy_without_thermal_terms_by_ωB97M-V_kJ_per_mol": 12.4, "centre": "Si6", "centre's_charge": 1.96, "centre's_neighbours": [{"atoms": "Si6–O5", "group": "OH(Si), which leaves", "length_ang": 1.848, "bond_order": 0.41, "charge": -0.87, "hydrogen_bonds_accepted": 0}, {"atoms": "Si6–O7", "group": "OH", "length_ang": 1.647, "bond_order": 0.73, "charge": -0.89, "hydrogen_bonds_accepted": 0, "angle_from_the_leaving_atom": 87}, {"atoms": "Si6–O8", "group": "OH", "length_ang": 1.643, "bond_order": 0.76, "charge": -0.91, "hydrogen_bonds_accepted": 0, "angle_from_the_leaving_atom": 88}, {"atoms": "Si6–F9", "group": "F", "length_ang": 1.674, "bond_order": 0.55, "charge": -0.63, "hydrogen_bonds_accepted": 0, "angle_from_the_leaving_atom": 173}, {"atoms": "Si6–O10", "group": "OH₂", "length_ang": 1.753, "bond_order": 0.52, "charge": -0.7, "hydrogen_bonds_accepted": 0, "angle_from_the_leaving_atom": 85}]}, {"point": "saddle 3", "what": "Between the two ends of its descents, Si6–O5 breaks and H23 moves from O12 to O10.", "unstable_mode_per_cm": "320i", "that_mode_mostly_changes": ["O10–H23", "O12–H23"], "free_energy_at_25_C_kJ_per_mol": {"ωB97M-V": 77.8, "PBE0-D3(BJ)": 77.7, "r²SCAN-D4": 73.3, "LC-ωPBE-D3(BJ)": 79.2, "ωB97M-V in C-PCM": 71.8}, "energy_without_thermal_terms_by_ωB97M-V_kJ_per_mol": 19.4, "note": "By ωB97M-V, with the thermal terms, it lies under a neighbouring minimum, and so is no barrier from that side.", "centre": "Si6", "centre's_charge": 1.97, "centre's_neighbours": [{"atoms": "Si6–O5", "group": "OH(Si), which leaves", "length_ang": 2.049, "bond_order": 0.28, "charge": -0.83, "hydrogen_bonds_accepted": 0}, {"atoms": "Si6–O7", "group": "OH", "length_ang": 1.644, "bond_order": 0.73, "charge": -0.89, "hydrogen_bonds_accepted": 1, "angle_from_the_leaving_atom": 83}, {"atoms": "Si6–O8", "group": "OH", "length_ang": 1.64, "bond_order": 0.76, "charge": -0.91, "hydrogen_bonds_accepted": 0, "angle_from_the_leaving_atom": 82}, {"atoms": "Si6–F9", "group": "F", "length_ang": 1.655, "bond_order": 0.57, "charge": -0.62, "hydrogen_bonds_accepted": 0, "angle_from_the_leaving_atom": 179}, {"atoms": "Si6–O12", "group": "OH₂", "length_ang": 1.684, "bond_order": 0.62, "charge": -0.78, "hydrogen_bonds_accepted": 0, "angle_from_the_leaving_atom": 84}], "other_changing_bonds": [{"atoms": "O10–H23", "length_ang": 1.271, "bond_order": 0.36}, {"atoms": "O12–H23", "length_ang": 1.149, "bond_order": 0.47}]}, {"point": "the products' complex", "molecules": "SiH₄O₄ + SiH₃O₃F + H₃O⁺ + H₂O", "energy_without_thermal_terms_by_ωB97M-V_kJ_per_mol": -29.0, "centre": "Si6", "centre's_charge": 2.02, "centre's_neighbours": [{"atoms": "Si6–O5", "group": "OH(Si), which leaves", "length_ang": 3.775, "bond_order": 0, "charge": -0.92, "hydrogen_bonds_accepted": 0}, {"atoms": "Si6–O7", "group": "OH", "length_ang": 1.62, "bond_order": 0.76, "charge": -0.9, "hydrogen_bonds_accepted": 1}, {"atoms": "Si6–O8", "group": "OH", "length_ang": 1.613, "bond_order": 0.8, "charge": -0.92, "hydrogen_bonds_accepted": 0}, {"atoms": "Si6–F9", "group": "F", "length_ang": 1.601, "bond_order": 0.64, "charge": -0.58, "hydrogen_bonds_accepted": 0}, {"atoms": "Si6–O12", "group": "OH", "length_ang": 1.641, "bond_order": 0.71, "charge": -0.87, "hydrogen_bonds_accepted": 1}]}], "barrier": {"range_over_the_methods_kJ_per_mol": 10.7, "that_range_as_percent_of_ωB97M-V's_barrier": 13, "by_ωB97M-V_it_runs": "from the separate reactants to saddle 2", "its_parts_by_ωB97M-V_kJ_per_mol": {"energy_in_a_vacuum": -27.7, "the_continuum": 43.4, "zero_point_energy": 8.1, "thermal_enthalpy": -6.0, "minus_T_times_entropy": 65.2}, "the_same_rise_by_the_structures'_B3LYP-D4_kJ_per_mol": 89.8}, "rates": [{"celsius": 25, "barrier_by_ωB97M-V_kJ_per_mol": 83.0, "log10_of_the_rate_per_second_with_1_mol_per_L_of_etchant": {"ωB97M-V": -1.7, "PBE0-D3(BJ)": -1.9, "r²SCAN-D4": -0.8, "LC-ωPBE-D3(BJ)": -1.8, "ωB97M-V in C-PCM": -2.7}, "log10_of_the_dilute_rate_constant_from_the_separate_reactants_by_ωB97M-V_L_per_mol_s": -1.7}, {"celsius": 80, "barrier_by_ωB97M-V_kJ_per_mol": 94.6, "log10_of_the_rate_per_second_with_1_mol_per_L_of_etchant": {"ωB97M-V": -1.1, "PBE0-D3(BJ)": -1.3, "r²SCAN-D4": -0.3, "LC-ωPBE-D3(BJ)": -1.1, "ωB97M-V in C-PCM": -1.9}}, {"celsius": 160, "barrier_by_ωB97M-V_kJ_per_mol": 111.4, "log10_of_the_rate_per_second_with_1_mol_per_L_of_etchant": {"ωB97M-V": -0.5, "PBE0-D3(BJ)": -0.6, "r²SCAN-D4": 0.2, "LC-ωPBE-D3(BJ)": -0.5, "ωB97M-V in C-PCM": -1.1}}], "another_path": {"mechanism": "associative: the centre takes a new group, and the bond breaks afterwards", "points": ["the reactants' complex", "saddle 1", "intermediate 1", {"point": "saddle 4", "what": "Between the two ends of its descents, H19 moves from O11 to O5 and H22 moves from O7 to O11.", "unstable_mode_per_cm": "228i", "that_mode_mostly_changes": ["O5–H19", "O11–H19"], "free_energy_at_25_C_kJ_per_mol": {"ωB97M-V": 83.7, "PBE0-D3(BJ)": 80.0, "r²SCAN-D4": 73.6, "LC-ωPBE-D3(BJ)": 82.5, "ωB97M-V in C-PCM": 84.0}, "energy_without_thermal_terms_by_ωB97M-V_kJ_per_mol": 15.9, "centre": "Si6", "centre's_charge": 1.93, "centre's_neighbours": [{"atoms": "Si6–O5", "group": "O(Si), which leaves", "length_ang": 1.839, "bond_order": 0.44, "charge": -0.95, "hydrogen_bonds_accepted": 1}, {"atoms": "Si6–O7", "group": "OH", "length_ang": 1.666, "bond_order": 0.71, "charge": -0.91, "hydrogen_bonds_accepted": 0, "angle_from_the_leaving_atom": 87}, {"atoms": "Si6–O8", "group": "OH", "length_ang": 1.666, "bond_order": 0.7, "charge": -0.89, "hydrogen_bonds_accepted": 1, "angle_from_the_leaving_atom": 89}, {"atoms": "Si6–F9", "group": "F", "length_ang": 1.704, "bond_order": 0.52, "charge": -0.64, "hydrogen_bonds_accepted": 0, "angle_from_the_leaving_atom": 178}, {"atoms": "Si6–O12", "group": "OH", "length_ang": 1.697, "bond_order": 0.63, "charge": -0.83, "hydrogen_bonds_accepted": 1, "angle_from_the_leaving_atom": 88}], "other_changing_bonds": [{"atoms": "O5–H19", "length_ang": 1.277, "bond_order": 0.34}, {"atoms": "O11–H19", "length_ang": 1.149, "bond_order": 0.47}], "other_imaginary_modes_counted_as_real_per_cm": ["20i"]}, {"point": "intermediate 3", "what": "an adduct", "molecules": "Si₂H₇O₇F + H₃O⁺ + H₂O", "free_energy_at_25_C_kJ_per_mol": {"ωB97M-V": 78.2, "PBE0-D3(BJ)": 78.2, "r²SCAN-D4": 74.0, "LC-ωPBE-D3(BJ)": 79.1, "ωB97M-V in C-PCM": 77.4}, "energy_without_thermal_terms_by_ωB97M-V_kJ_per_mol": 6.0, "centre": "Si6", "centre's_charge": 1.95, "centre's_neighbours": [{"atoms": "Si6–O5", "group": "OH(Si), which leaves", "length_ang": 1.934, "bond_order": 0.35, "charge": -0.86, "hydrogen_bonds_accepted": 0}, {"atoms": "Si6–O7", "group": "OH", "length_ang": 1.65, "bond_order": 0.74, "charge": -0.91, "hydrogen_bonds_accepted": 0, "angle_from_the_leaving_atom": 85}, {"atoms": "Si6–O8", "group": "OH", "length_ang": 1.657, "bond_order": 0.71, "charge": -0.89, "hydrogen_bonds_accepted": 1, "angle_from_the_leaving_atom": 85}, {"atoms": "Si6–F9", "group": "F", "length_ang": 1.681, "bond_order": 0.54, "charge": -0.63, "hydrogen_bonds_accepted": 0, "angle_from_the_leaving_atom": 178}, {"atoms": "Si6–O12", "group": "OH", "length_ang": 1.687, "bond_order": 0.64, "charge": -0.84, "hydrogen_bonds_accepted": 1, "angle_from_the_leaving_atom": 85}]}, {"point": "saddle 5", "what": "Between the two ends of its descents, Si6–O5 breaks.", "unstable_mode_per_cm": "90i", "that_mode_mostly_changes": ["O5–Si6"], "free_energy_at_25_C_kJ_per_mol": {"ωB97M-V": 79.0, "PBE0-D3(BJ)": 79.9, "r²SCAN-D4": 76.7, "LC-ωPBE-D3(BJ)": 82.2, "ωB97M-V in C-PCM": 79.6}, "energy_without_thermal_terms_by_ωB97M-V_kJ_per_mol": 7.7, "centre": "Si6", "centre's_charge": 1.97, "centre's_neighbours": [{"atoms": "Si6–O5", "group": "OH(Si), which leaves", "length_ang": 2.171, "bond_order": 0.24, "charge": -0.88, "hydrogen_bonds_accepted": 0}, {"atoms": "Si6–O7", "group": "OH", "length_ang": 1.671, "bond_order": 0.67, "charge": -0.84, "hydrogen_bonds_accepted": 1, "angle_from_the_leaving_atom": 81}, {"atoms": "Si6–O8", "group": "OH", "length_ang": 1.634, "bond_order": 0.77, "charge": -0.9, "hydrogen_bonds_accepted": 0, "angle_from_the_leaving_atom": 84}, {"atoms": "Si6–F9", "group": "F", "length_ang": 1.646, "bond_order": 0.57, "charge": -0.61, "hydrogen_bonds_accepted": 0, "angle_from_the_leaving_atom": 178}, {"atoms": "Si6–O11", "group": "OH", "length_ang": 1.647, "bond_order": 0.72, "charge": -0.89, "hydrogen_bonds_accepted": 1, "angle_from_the_leaving_atom": 82}]}, "the products' complex"], "barrier_at_25_C_kJ_per_mol": {"ωB97M-V": 83.7, "PBE0-D3(BJ)": 80.0, "r²SCAN-D4": 76.7, "LC-ωPBE-D3(BJ)": 82.5, "ωB97M-V in C-PCM": 84.0}}, "net_reaction": {"about": "That bond's reaction with the neutral reagent, between separate molecules in the continuum with no explicit water, each at 1 mol/L but for water, which is pure. Against eight measured equilibria, ωB97M-V's net reactions are 28 kJ/mol (109%) too favourable for the four in which HF replaces a borate's OH, and 6 (47%) off on average for the rest.", "smiles": "O + O[Si](O)(O)O[Si](O)(O)F >> O[Si](O)(O)F + O[Si](O)(O)O", "free_energy_at_25_C_kJ_per_mol": {"ωB97M-V": 1.9, "PBE0-D3(BJ)": 2.2, "r²SCAN-D4": 1.5, "LC-ωPBE-D3(BJ)": 3.6, "CCSD(T)": 3.9, "ωB97M-V in C-PCM": 2.9}, "energy_without_thermal_terms_by_ωB97M-V_kJ_per_mol": 19.5}, "other_saddles_or_held_points": {"about": "These are the structures' own B3LYP-D4 energies, with no thermal terms, above the reactants' complex. None is on the paths above.", "list": [{"between": ["intermediate 1", "an adduct"], "is_a_saddle": true, "energy_kJ_per_mol": 57.0, "changing_bonds_ang": ["O–H 1.22", "O–H 1.19"]}, {"between": ["the reactants' complex", "an adduct"], "is_a_saddle": true, "energy_kJ_per_mol": 61.6, "changing_bonds_ang": ["Si–O 2.27", "O–H 1.05", "O–H 1.48"]}, {"between": ["the products' complex", "intermediate 1"], "is_a_saddle": true, "energy_kJ_per_mol": 89.8, "changing_bonds_ang": ["O–Si 1.89", "O–H 1.28", "O–H 1.15"]}]}, "starts_in_the_search": 10227, "series": ["Si–OSi(OH)₃, with OH or F on the centre, in which what changes is the number of F groups on the centre", "M(OH)₂F–OM(OH)₃, in which what changes is the element M", "Si(OH)₂F–OSi(OH)₃ with each etchant"], "structures_ang": {"the separate cluster": ["O -1.373 -2.008 1.056", "Si -1.193 -0.834 -0.059", "O -0.459 -1.336 -1.431", "O -2.723 -0.322 -0.278", "O -0.245 0.373 0.488", "Si 1.176 1.127 0.499", "O 1.483 1.993 -0.837", "O 2.341 0.025 0.709", "F 1.125 2.130 1.755", "H -0.593 -2.498 1.358", "H -0.848 -2.066 -1.935", "H -2.898 0.391 -0.910", "H 0.929 2.752 -1.075", "H 3.277 0.275 0.660"], "the reactants' complex": ["O 2.836 1.978 1.090", "Si 1.723 1.107 0.300", "O 2.162 0.590 -1.187", "O 0.405 2.067 0.092", "O 1.334 -0.244 1.111", "Si 0.348 -1.490 1.408", "O -0.043 -2.340 0.102", "O -1.026 -1.014 2.151", "F 1.140 -2.465 2.403", "O -0.002 -0.937 -2.211", "O -1.603 0.913 -1.291", "O -3.055 -0.104 0.489", "H 3.652 1.566 1.416", "H 2.525 1.223 -1.827", "H 0.095 2.632 0.819", "H -0.055 -1.913 -0.793", "H -0.989 -0.496 2.971", "H -1.079 0.173 -1.744", "H -0.923 1.447 -0.790", "H 0.871 -0.490 -2.157", "H -2.232 0.469 -0.571", "H -2.428 -0.489 1.144", "H -0.063 -1.337 -3.093", "H -3.592 -0.845 0.168"], "saddle 1": ["O -2.605 -0.346 1.576", "Si -1.308 -1.252 1.178", "O -0.034 -1.043 2.192", "O -1.756 -2.813 1.286", "O -0.714 -0.870 -0.275", "Si -0.732 -0.065 -1.682", "O -0.540 -0.898 -3.071", "O -0.251 1.527 -1.583", "F -2.342 0.209 -1.860", "O 1.480 -0.392 -1.523", "O 2.116 0.176 1.124", "O 1.290 2.387 0.301", "H -2.570 0.619 1.480", "H -0.132 -1.216 3.140", "H -2.587 -3.107 0.884", "H 0.335 -1.274 -3.245", "H -0.950 2.178 -1.763", "H 2.024 0.206 -2.061", "H 1.419 -0.295 1.649", "H 1.820 -0.298 -0.603", "H 2.951 0.114 1.613", "H 0.752 2.854 0.967", "H 0.667 2.094 -0.457", "H 1.668 1.505 0.733"], "intermediate 1": ["O -2.552 1.299 -1.859", "Si -1.951 0.673 -0.482", "O -3.266 0.043 0.237", "O -1.226 1.823 0.467", "O -0.788 -0.423 -0.710", "Si 0.674 -0.687 -1.423", "O 1.915 0.274 -0.817", "O 1.015 -1.872 0.068", "F 0.393 0.320 -2.744", "O 1.154 1.387 1.429", "O 0.978 -2.029 -2.328", "O 0.696 -0.897 2.564", "H -1.932 1.574 -2.553", "H -3.196 -0.309 1.137", "H -1.729 2.599 0.761", "H 2.191 0.985 -1.418", "H 1.860 -2.353 0.053", "H 0.226 1.671 1.135", "H 1.586 1.020 0.586", "H 1.009 0.567 2.013", "H 0.952 -1.884 -3.286", "H 0.883 -1.538 0.999", "H 1.304 -1.245 3.237", "H -0.198 -0.999 2.935"], "saddle 2": ["O -0.297 3.047 -0.557", "Si 0.624 1.708 -0.488", "O 0.986 1.034 -1.923", "O 2.008 2.075 0.282", "O -0.138 0.493 0.370", "Si -1.731 -0.325 0.040", "O -2.086 0.906 -1.001", "O -0.761 -1.668 -0.554", "F -3.081 -1.239 -0.371", "O 1.695 -2.073 -0.220", "O 1.198 -0.624 2.056", "O -2.046 -0.291 1.654", "H -1.221 2.882 -0.817", "H 1.357 1.583 -2.631", "H 1.987 2.639 1.071", "H -2.903 0.819 -1.512", "H -1.211 -2.480 -0.846", "H 2.250 -1.604 -0.866", "H 0.483 0.022 1.215", "H 1.927 -3.014 -0.304", "H 1.882 -0.054 2.448", "H 1.663 -1.264 1.470", "H -2.855 -0.748 1.928", "H 0.272 -1.824 -0.446"], "intermediate 2": ["O 2.893 -0.124 0.951", "Si 1.378 0.375 1.241", "O 0.974 0.036 2.776", "O 1.194 1.961 0.973", "O 0.284 -0.456 0.254", "Si 0.246 -0.699 -1.577", "O 1.769 -0.072 -1.616", "O -0.112 -2.277 -1.294", "F 0.059 -0.783 -3.239", "O -1.090 0.436 -1.547", "O -1.687 -1.491 1.372", "O -1.493 2.160 0.212", "H 3.114 -0.188 0.004", "H 1.124 -0.853 3.133", "H 0.283 2.265 0.770", "H 2.159 0.069 -2.491", "H -0.319 -2.802 -2.082", "H -1.968 -0.979 2.149", "H -0.536 -0.908 0.756", "H -1.509 0.688 -2.389", "H -1.496 -2.383 1.706", "H -1.841 2.985 -0.167", "H -1.299 1.148 -0.794", "H -2.128 1.894 0.899"], "saddle 3": ["O 1.640 -2.532 -2.214", "Si 1.688 -1.188 -1.315", "O 2.615 -0.061 -2.015", "O 2.107 -1.585 0.211", "O 0.128 -0.591 -1.108", "Si -0.579 1.213 -0.443", "O 1.013 1.618 -0.501", "O -1.505 1.102 -1.792", "F -1.167 2.653 0.124", "O -0.003 -1.587 1.911", "O -2.593 1.306 2.703", "O -1.079 0.329 0.901", "H 1.584 -2.478 -3.181", "H 2.430 0.843 -1.692", "H 2.997 -1.902 0.428", "H 1.242 2.506 -0.185", "H -2.152 1.815 -1.910", "H -0.529 -2.397 1.798", "H -0.596 -1.126 -1.480", "H 0.838 -1.727 1.408", "H -2.311 2.181 3.017", "H -3.499 1.438 2.376", "H -0.584 -0.604 1.353", "H -1.685 0.775 1.605"], "the products' complex": ["O 3.504 0.223 1.584", "Si 2.089 0.069 0.802", "O 2.068 -1.061 -0.388", "O 1.006 -0.457 1.934", "O 1.688 1.477 0.108", "Si -0.764 -0.270 -2.170", "O -0.664 1.096 -1.304", "O 0.686 -0.712 -2.723", "F -1.667 -0.063 -3.475", "O -1.528 -0.836 1.381", "O -2.315 1.561 0.807", "O -1.499 -1.376 -1.205", "H 4.257 0.654 1.152", "H 2.151 -2.002 -0.165", "H 1.082 -0.130 2.846", "H -1.339 1.329 -0.616", "H 1.352 -0.890 -2.017", "H -1.896 0.111 1.299", "H -2.028 2.293 1.379", "H -0.551 -0.738 1.635", "H -3.269 1.689 0.671", "H 0.876 1.493 -0.448", "H -1.698 -2.271 -1.524", "H -1.544 -1.186 0.437"], "saddle 4": ["O 2.267 2.007 0.165", "Si 0.919 1.485 -0.580", "O -0.044 2.738 -0.957", "O 1.421 0.629 -1.897", "O 0.128 0.377 0.340", "Si -1.580 -0.304 0.354", "O -1.537 -0.169 2.014", "O -2.048 0.953 -0.634", "F -3.142 -0.986 0.361", "O 1.063 -1.922 -1.777", "O 1.173 -0.336 2.403", "O -0.946 -1.716 -0.343", "H 2.201 2.647 0.890", "H -0.984 2.453 -0.994", "H 1.893 1.056 -2.629", "H -2.321 -0.519 2.461", "H -2.978 0.942 -0.903", "H 1.795 -2.363 -1.308", "H 0.750 -0.007 1.388", "H 1.323 -0.950 -1.917", "H 1.679 -1.164 2.307", "H 0.357 -0.551 2.904", "H -1.600 -2.412 -0.514", "H 0.212 -1.887 -1.135"], "intermediate 3": ["O 2.430 1.832 0.141", "Si 0.970 1.517 -0.482", "O 0.093 2.873 -0.597", "O 1.200 0.729 -1.906", "O 0.175 0.376 0.437", "Si -1.673 -0.193 0.499", "O -1.549 0.042 2.128", "O -1.952 1.057 -0.552", "F -3.267 -0.727 0.531", "O 0.648 -1.805 -1.938", "O 1.600 -0.892 2.078", "O -1.100 -1.643 -0.145", "H 2.526 2.432 0.897", "H -0.865 2.687 -0.679", "H 1.617 1.165 -2.667", "H -2.339 -0.210 2.630", "H -2.865 1.148 -0.863", "H 1.410 -2.340 -1.648", "H 0.762 -0.161 1.116", "H 0.957 -0.842 -2.030", "H 2.014 -1.671 1.672", "H 1.058 -1.242 2.805", "H -1.778 -2.330 -0.255", "H -0.071 -1.799 -1.171"], "saddle 5": ["O 2.237 -0.178 -0.339", "Si 1.398 1.171 0.106", "O 1.828 2.343 -0.929", "O 1.644 1.638 1.638", "O -0.172 0.691 -0.066", "Si -1.531 -0.337 1.278", "O -1.379 -1.516 0.103", "O -2.520 0.933 0.996", "F -2.576 -1.159 2.249", "O 0.800 -2.217 -1.004", "O -0.263 -0.192 2.318", "O -1.113 0.560 -2.455", "H 3.206 -0.189 -0.389", "H 1.554 3.259 -0.768", "H 1.102 1.118 2.270", "H -1.974 -2.278 0.207", "H -2.166 1.662 0.466", "H 1.121 -3.046 -0.600", "H 1.460 -1.475 -0.772", "H -0.105 -1.969 -0.561", "H -0.392 -0.573 3.201", "H -0.535 0.651 -1.021", "H -0.765 -0.217 -2.921", "H -0.859 1.318 -3.006"]}, "run_times": ["search by a learned potential (OrbMol-v2) plus a model of solvation (24 atoms): 842 s on 32 vCPUs (AMD EPYC).", "convergence of saddles, with the descents to their ends, by B3LYP-D4 in C-PCM water, in PySCF, 11 runs (24 atoms): 265 to 1,401 s each on 8 vCPUs (AMD EPYC, Intel Xeon).", "relaxation of the lowest candidates by B3LYP-D4 in C-PCM water, in PySCF, 6 runs (14 to 24 atoms): 279 to 501 s each on 8 vCPUs (AMD EPYC, Intel Xeon).", "vibrations by B3LYP-D4 in C-PCM water, in PySCF, 11 runs (14 to 24 atoms): 184 to 1,052 s each on 16 vCPUs (AMD EPYC, Intel Xeon).", "def2-TZVPD single points in PySCF, in four functionals in SMD water, and in ωB97M-V also in C-PCM and a vacuum, 17 runs (3 to 24 atoms): 18 to 1,195 s each on 4 vCPUs (AMD EPYC, Intel Xeon).", "search by a learned potential (OrbMol-v2) plus a model of solvation, 2 runs (10 to 14 atoms): 110 to 163 s each on 16 vCPUs (AMD EPYC, Intel Xeon).", "relaxation of the lowest candidates by B3LYP-D4 in C-PCM water, in PySCF, 4 runs (3 to 10 atoms): 17 to 128 s each on 4 vCPUs (AMD EPYC, Intel Xeon).", "vibrations by B3LYP-D4 in C-PCM water, in PySCF, 4 runs (3 to 10 atoms): 7 to 80 s each on 4 vCPUs (AMD EPYC).", "search by a learned potential (OrbMol-v2) plus a model of solvation, 3 runs (3 to 9 atoms): 10 to 208 s each on 4 vCPUs (AMD EPYC)."]}